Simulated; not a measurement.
{"series": "on α-cristobalite SiO₂(101) with 4.9 single silanols per nm²: first Al(NMe₂)₃ monomer binds at O–H and loses NMe₂ as HNMe₂; and in this step HY replaces the grafted group's NMe₂ with Y, releasing HNMe₂", "what_changes": "the molecule HY", "about": "These values are gathered from the members' own records, and the series may have further members that aren't given here. A pair of members is compared in the methods that have both. The methods disagree on it if two put it in opposite orders, each by more than any stated margin, and it's otherwise too close to tell if one is within that margin. Signs are counted likewise. A percentage is null where the mean size is within the margin. Agreement between methods doesn't show that they're right.", "quantities": [{"quantity": "the adsorption energy, in eV", "methods_and_checks": ["Plane-wave PAW DFT on slabs in VASP 6.6.1, with no zero-point terms. A learned potential proposed the structures, r²SCAN+rVV10 converged them, and any other method is a single point on those. This sort of step missed our check against measurements. Against 4 measured apparent activation energies, of silanes with silica's OH and of water with Al–CH₃, with zero-point terms added, r²SCAN+rVV10 was off by 0.27 eV on average (31% of their mean size), and too low in 2. On the same structures the error was 0.26 eV (30%) in HSE06-D3(BJ), 0.28 eV (33%) in rev-vdW-DF2, 0.48 eV (56%) in RPBE. Of 5 differences over 0.3 eV between those cases, r²SCAN+rVV10 had the right sign in 3, and was off by 0.45 eV (55%) on average. One reference was measured in supercritical CO₂, and one is our slope through two measured rates. No barrier of a metal precursor, or on a nitride, was checked. As a rough test of energies, one molecule's ligand exchanges in r²SCAN+rVV10 released this share of a whole cycle's measured heat, which includes the film's condensation: 72% for Al₂O₃. These checks, and any counts of repeated searches, are from calculations in our DFT code, another code. On our DFT code's structures for 81 cases, VASP's barriers and energies differed from that code's by a mean 0.016 eV in r²SCAN+rVV10 (1.4% of their mean size), by 0.009 eV or less in HSE06-D3(BJ) and RPBE (under 1%), and by 0.031 eV in rev-vdW-DF2 (3%). In the 38 quickest of 64 cases that were repeated whole, r²SCAN+rVV10's values differed by a median 0.013 eV (1%). But three of those searches ended with another path or site, and had values up to fourfold, or 1.5 eV, apart. RPBE has no dispersion term, so can put a state that dispersion binds, as it does a large adsorbed molecule, far too high. The methods' agreement is therefore also counted without it. A value “on a cluster” is a hybrid's on the slab, corrected to the named method on a cluster that is cut from it, and so isn't independent of that hybrid's."], "members": [{"member": "H₂O", "note": "Its own record lists a doubt. In its adsorbed state a bond of the surface's own has already changed.", "r²SCAN+rVV10": -0.86, "HSE06-D3(BJ)": -0.8, "rev-vdW-DF2": -0.77, "RPBE": -0.42, "ωB97M-V on a cluster": -0.74}, {"member": "NH₃", "note": "Its own record lists a doubt. In its adsorbed state a bond of the surface's own has already changed. Its path starts with one bond already parted, for which no saddle was located. Its largest rise ends at a product far above its lowest.", "r²SCAN+rVV10": -0.92, "CCSD(T) on a cluster": -0.92, "HSE06-D3(BJ)": -0.95, "rev-vdW-DF2": -0.85, "RPBE": -0.65, "ωB97M-V on a cluster": -0.93}], "agreement": {"margin": 0.03, "all methods but RPBE and ωB97M-V on a cluster and CCSD(T) on a cluster": {"on_each_member's_sign": {"agree": 2, "disagree": 0}, "on_each_pair's_order": {"agree": 1, "disagree": 0}}, "all methods": {"on_each_member's_sign": {"agree": 2, "disagree": 0}, "on_each_pair's_order": {"agree": 1, "disagree": 0}}, "HSE06-D3(BJ) against r²SCAN+rVV10": {"on_each_member's_sign": {"agree": 2, "disagree": 0}, "on_each_pair's_order": {"agree": 1, "disagree": 0}, "mean_difference": 0.015, "mean_absolute_difference_as_percent_of_the_mean_size": 5.1, "mean_absolute_difference_in_changes_between_members_as_percent_of_their_mean_size": 150.0}, "rev-vdW-DF2 against r²SCAN+rVV10": {"on_each_member's_sign": {"agree": 2, "disagree": 0}, "on_each_pair's_order": {"agree": 1, "disagree": 0}, "mean_difference": 0.08, "mean_absolute_difference_as_percent_of_the_mean_size": 9.0, "mean_absolute_difference_in_changes_between_members_as_percent_of_their_mean_size": 33.3}, "RPBE against r²SCAN+rVV10": {"on_each_member's_sign": {"agree": 2, "disagree": 0}, "on_each_pair's_order": {"agree": 1, "disagree": 0}, "mean_difference": 0.355, "mean_absolute_difference_as_percent_of_the_mean_size": 39.9, "mean_absolute_difference_in_changes_between_members_as_percent_of_their_mean_size": 283.3}, "ωB97M-V on a cluster against r²SCAN+rVV10": {"on_each_member's_sign": {"agree": 2, "disagree": 0}, "on_each_pair's_order": {"agree": 1, "disagree": 0}, "mean_difference": 0.055, "mean_absolute_difference_as_percent_of_the_mean_size": 7.3, "mean_absolute_difference_in_changes_between_members_as_percent_of_their_mean_size": 216.7}}}, {"quantity": "the reaction energy, in eV", "methods_and_checks": ["Plane-wave PAW DFT on slabs in VASP 6.6.1, with no zero-point terms. A learned potential proposed the structures, r²SCAN+rVV10 converged them, and any other method is a single point on those. This sort of step missed our check against measurements. Against 4 measured apparent activation energies, of silanes with silica's OH and of water with Al–CH₃, with zero-point terms added, r²SCAN+rVV10 was off by 0.27 eV on average (31% of their mean size), and too low in 2. On the same structures the error was 0.26 eV (30%) in HSE06-D3(BJ), 0.28 eV (33%) in rev-vdW-DF2, 0.48 eV (56%) in RPBE. Of 5 differences over 0.3 eV between those cases, r²SCAN+rVV10 had the right sign in 3, and was off by 0.45 eV (55%) on average. One reference was measured in supercritical CO₂, and one is our slope through two measured rates. No barrier of a metal precursor, or on a nitride, was checked. As a rough test of energies, one molecule's ligand exchanges in r²SCAN+rVV10 released this share of a whole cycle's measured heat, which includes the film's condensation: 72% for Al₂O₃. These checks, and any counts of repeated searches, are from calculations in our DFT code, another code. On our DFT code's structures for 81 cases, VASP's barriers and energies differed from that code's by a mean 0.016 eV in r²SCAN+rVV10 (1.4% of their mean size), by 0.009 eV or less in HSE06-D3(BJ) and RPBE (under 1%), and by 0.031 eV in rev-vdW-DF2 (3%). In the 38 quickest of 64 cases that were repeated whole, r²SCAN+rVV10's values differed by a median 0.013 eV (1%). But three of those searches ended with another path or site, and had values up to fourfold, or 1.5 eV, apart. RPBE has no dispersion term, so can put a state that dispersion binds, as it does a large adsorbed molecule, far too high. The methods' agreement is therefore also counted without it. A value “on a cluster” is a hybrid's on the slab, corrected to the named method on a cluster that is cut from it, and so isn't independent of that hybrid's."], "members": [{"member": "H₂O", "note": "Its own record lists a doubt.", "r²SCAN+rVV10": -0.61, "HSE06-D3(BJ)": -0.55, "rev-vdW-DF2": -0.55, "RPBE": -0.85}, {"member": "NH₃", "note": "Its own record lists a doubt. Its largest rise ends at a product far above its lowest.", "r²SCAN+rVV10": -0.02, "HSE06-D3(BJ)": -0.02, "rev-vdW-DF2": 0.01, "RPBE": -0.28}], "agreement": {"margin": 0.03, "all methods but RPBE": {"on_each_member's_sign": {"agree": 1, "disagree": 0, "too_close_to_tell": 1}, "on_each_pair's_order": {"agree": 1, "disagree": 0}}, "all methods": {"on_each_member's_sign": {"agree": 1, "disagree": 0, "too_close_to_tell": 1}, "on_each_pair's_order": {"agree": 1, "disagree": 0}}, "HSE06-D3(BJ) against r²SCAN+rVV10": {"on_each_member's_sign": {"agree": 1, "disagree": 0, "too_close_to_tell": 1}, "on_each_pair's_order": {"agree": 1, "disagree": 0}, "mean_difference": 0.03, "mean_absolute_difference_as_percent_of_the_mean_size": 9.5, "mean_absolute_difference_in_changes_between_members_as_percent_of_their_mean_size": 10.2}, "rev-vdW-DF2 against r²SCAN+rVV10": {"on_each_member's_sign": {"agree": 1, "disagree": 0, "too_close_to_tell": 1}, "on_each_pair's_order": {"agree": 1, "disagree": 0}, "mean_difference": 0.045, "mean_absolute_difference_as_percent_of_the_mean_size": 14.3, "mean_absolute_difference_in_changes_between_members_as_percent_of_their_mean_size": 5.1}, "RPBE against r²SCAN+rVV10": {"on_each_member's_sign": {"agree": 1, "disagree": 0, "too_close_to_tell": 1}, "on_each_pair's_order": {"agree": 1, "disagree": 0}, "mean_difference": -0.25, "mean_absolute_difference_as_percent_of_the_mean_size": 79.4, "mean_absolute_difference_in_changes_between_members_as_percent_of_their_mean_size": 3.4}}}]}